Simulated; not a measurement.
{"material": "amorphous SiO₂/largely crystalline HfO₂ with an oxide layer of 75% Po and 25% La", "family": "dipole layers between amorphous silica and largely crystalline hafnia", "design": {"dopant": "La", "codopant": "Po", "share": 75}, "added_cations_1e14_per_cm2": {"La": 1.81, "Po": 5.44}, "method": "Learned potentials made this structure. NEP89 quenched the two films, and PET-MAD relaxed them, and then, with every mass set to 25 u, melted the middle of the stack at 5000 K, held it at 3200 K for 4.5 ps, cooled it to 1400 K in 9 ps and then to 100 K, and relaxed it. r²SCAN at 500 eV (PAW, Γ point, dipole correction) then relaxed it for up to 12 steps, towards 0.12 eV/Å. Atoms tagged 0 stayed where the potentials put them, and those tagged 2 moved as one body. The undoped stacks' and crystalline oxides' values were calculated beforehand in the DFT code, with the same PAW files. A threshold shift is the vacuum step of a blank, which is the same stack with a layer of HfO₂, less this stack's.", "check_against_measurements": "This method missed its check: for six elements, differences between mean shifts were 0.32 V off, where 0.25 was allowed and predicting no change gives 0.44. That supports a large change's direction, and not its size. The other quantities are unchecked. No measured shift was compared for Po.", "limits": "There is no silicon channel, gate metal or fixed charge, and the layer was put at the interface by hand. The potentials have no explicit long-range electrostatics. PET-MAD's energies favour large dipoles more than r²SCAN's do, so it probably exaggerates differences between layers. The slab's free faces can set its gap. The melt's height is fixed by an assumed volume for each oxide, which the added thickness mostly repeats.", "note": "This is one small glass. Its step scatters from glass to glass by 0.6 to 1.2 V, depending on the layer, so only the mean of many is a prediction. A state's shares are as the DFT code divides it among the atoms, and another division would give other shares.", "zero_of_the_shifts": "The blank only adds HfO₂ to HfO₂, which should shift nothing, yet its vacuum step lies 0.26 ± 0.05 V from that of the stack with no layer, for an unknown cause. So the zero of these shifts is unsure by about that much, and those from the blank were mostly more negative than the measured ones.", "threshold_shift_of_all_cells_V": {"mean": -0.697, "standard_error": 0.066, "cells": 127, "mean_from_the_stack_with_no_layer": -0.438}, "r2SCAN": {"vacuum_step_hafnia_less_silica_eV": -0.89, "slab_gap_eV": 2.831, "highest_filled_state_shares": {"O": 0.95, "Si": 0.0, "Hf": 0.05, "Po": 0.0, "La": 0.0}, "lowest_empty_state_shares": {"O": 0.5, "Si": 0.02, "Hf": 0.02, "Po": 0.46, "La": 0.01}, "threshold_shift_V": -1.006, "largest_force_left_eV_per_angstrom": 0.367, "dopants": {"La": {"effective_coordination_number": 5.83, "oxygen_bond_angstrom": 2.469, "share_of_its_oxygens_on_Si": 0.3, "share_of_its_oxygens_on_Hf": 0.6}, "Po": {"effective_coordination_number": 3.79, "oxygen_bond_angstrom": 2.097, "share_of_its_oxygens_on_Si": 0.5, "share_of_its_oxygens_on_Hf": 0.5}}, "Si_O_Si_bridges": 38, "oxygens_on_one_Si": 21, "O_O_bonds": 0}, "structure_from_the_learned_potentials": {"cell_angstrom": [10.5, 10.5, 30.0], "elements": "O O O O Si Si O Si Si Si Si O O Si O O O O Si O O O Si O O O Si Si O Si Si Si Si O O O O Si O O O Si O Si O O O O Si O O O O O O Si Si O Si O O O O O Si O O O O Si O O Hf O O O O O O O O O O O O O O Hf O Hf O Hf O O Hf O O O O O Hf Hf O Hf O O O O O Hf O Hf Hf Hf O Hf O Hf O Hf O O O O O O Hf Hf Hf O Hf O O O Hf Hf Hf O O O O Hf Hf O O Po O Po O Po O O O Po O La La O O O O Po O Po O O O", "tags": "11100110101111110100100100100100010101110111101110000011010011101010010111211112112221122211221212112121222222211222121212121112221211212112111211111111111111111111111", "positions_angstrom": [[1.125, 5.104, 11.318], [10.196, 8.338, 13.853], [6.422, 0.507, 12.03], [1.158, 9.436, 7.45], [10.282, 9.322, 8.257], [9.032, 7.912, 12.818], [5.773, 2.321, 13.986], [3.871, 9.848, 6.765], [4.356, 4.247, 11.132], [7.702, 5.45, 6.716], [3.907, 0.126, 9.696], [4.81, 9.415, 10.413], [0.947, 7.03, 9.569], [2.856, 0.938, 17.257], [8.171, 9.262, 12.531], [4.282, 5.511, 12.192], [6.388, 6.367, 6.517], [0.162, 2.646, 11.549], [8.786, 3.986, 9.109], [4.925, 8.612, 6.595], [10.248, 4.627, 9.193], [4.45, 1.598, 9.086], [5.206, 7.167, 7.278], [8.809, 0.874, 11.004], [5.641, 7.363, 8.843], [8.546, 9.056, 5.677], [6.434, 7.611, 17.399], [4.771, 2.083, 7.573], [7.656, 3.997, 5.982], [0.998, 5.445, 9.724], [1.164, 9.407, 5.839], [3.706, 4.853, 8.173], [9.131, 0.048, 6.08], [4.597, 4.679, 9.569], [3.899, 6.18, 7.237], [8.327, 3.458, 10.523], [9.299, 10.493, 7.709], [0.06, 9.775, 14.563], [7.297, 9.354, 10.026], [0.316, 9.295, 16.083], [9.624, 7.906, 7.796], [9.051, 2.389, 11.52], [1.665, 8.356, 11.71], [6.593, 3.259, 12.926], [3.712, 8.067, 13.465], [0.422, 7.996, 5.431], [2.879, 0.373, 10.906], [9.698, 7.442, 11.431], [5.998, 8.328, 10.102], [3.931, 3.467, 7.341], [6.352, 2.299, 7.441], [4.395, 0.877, 6.53], [0.125, 0.099, 5.373], [2.744, 9.601, 5.58], [9.564, 0.693, 19.311], [1.428, 3.631, 11.925], [9.46, 7.758, 6.161], [1.687, 1.678, 16.067], [7.792, 2.586, 6.787], [8.871, 6.288, 5.94], [6.301, 7.304, 11.303], [8.128, 2.675, 12.837], [6.918, 7.846, 18.942], [8.246, 1.367, 5.798], [7.69, 10.251, 11.333], [8.867, 2.793, 7.998], [4.089, 0.277, 13.821], [2.251, 5.004, 8.872], [7.91, 5.144, 8.322], [0.485, 8.087, 10.685], [3.472, 9.816, 8.353], [0.024, 9.402, 9.844], [0.423, 7.526, 17.002], [5.918, 10.242, 20.556], [1.541, 9.582, 24.624], [2.888, 9.938, 16.693], [7.471, 6.928, 16.418], [6.013, 3.857, 17.053], [8.318, 6.171, 20.993], [6.783, 6.083, 24.627], [2.987, 9.742, 20.983], [2.545, 7.197, 16.025], [1.855, 7.831, 22.807], [9.598, 9.586, 24.574], [9.595, 6.09, 24.582], [8.303, 9.443, 21.017], [3.177, 2.537, 21.003], [5.636, 0.834, 24.195], [4.386, 4.341, 22.614], [8.228, 6.087, 23.105], [9.155, 4.54, 18.511], [5.754, 7.751, 20.542], [4.385, 0.834, 22.609], [7.111, 4.336, 22.811], [4.348, 4.876, 16.843], [7.11, 0.835, 22.811], [2.968, 5.992, 21.01], [4.341, 6.094, 24.572], [1.916, 7.659, 18.36], [4.132, 8.116, 19.457], [5.64, 4.335, 24.199], [4.262, 0.799, 20.481], [7.11, 7.835, 22.814], [4.21, 4.364, 20.405], [1.859, 0.834, 22.807], [9.638, 0.835, 22.621], [9.597, 2.585, 24.576], [6.784, 9.585, 24.627], [1.856, 4.337, 22.801], [2.973, 9.583, 23.091], [4.342, 9.586, 24.564], [7.743, 0.805, 20.375], [2.79, 9.74, 12.567], [0.393, 0.833, 24.202], [9.637, 4.337, 22.622], [5.635, 7.834, 24.199], [9.562, 7.894, 18.303], [0.394, 4.334, 24.203], [4.127, 0.683, 18.448], [0.391, 7.832, 24.205], [7.304, 1.041, 18.466], [1.54, 6.08, 24.625], [0.01, 5.689, 16.376], [1.54, 2.587, 24.618], [3.373, 4.438, 18.532], [5.411, 2.614, 19.729], [5.702, 1.986, 17.798], [2.976, 6.085, 23.094], [8.226, 9.585, 23.103], [4.343, 2.586, 24.563], [2.125, 7.746, 20.347], [6.784, 2.585, 24.623], [9.434, 2.607, 16.577], [6.736, 4.684, 13.688], [8.228, 2.585, 23.101], [9.423, 7.82, 20.267], [2.975, 2.586, 23.089], [2.641, 4.224, 15.827], [8.293, 2.656, 20.995], [9.638, 7.832, 22.621], [0.483, 3.122, 20.029], [3.697, 8.313, 17.402], [9.535, 4.555, 20.426], [4.385, 7.833, 22.611], [6.901, 1.202, 16.061], [2.882, 2.527, 14.659], [5.068, 6.603, 17.475], [2.733, 6.402, 14.115], [9.291, 0.301, 14.669], [6.083, 0.3, 14.109], [5.568, 5.827, 20.469], [2.971, 3.348, 11.383], [0.337, 6.272, 20.313], [0.763, 1.032, 20.288], [8.13, 6.774, 13.474], [0.859, 3.694, 17.661], [8.308, 4.839, 16.314], [4.027, 1.989, 16.516], [1.691, 1.349, 18.401], [0.558, 8.999, 20.478], [4.491, 5.716, 14.872], [6.017, 6.591, 13.231], [5.607, 8.903, 16.843], [8.819, 0.723, 16.751], [5.692, 3.415, 11.586], [1.451, 3.673, 13.539], [1.312, 10.387, 13.714]]}, "structure_after_r2SCAN": {"cell_angstrom": [10.5, 10.5, 30.0], "elements": "O O O O Si Si O Si Si Si Si O O Si O O O O Si O O O Si O O O Si Si O Si Si Si Si O O O O Si O O O Si O Si O O O O Si O O O O O O Si Si O Si O O O O O Si O O O O Si O O Hf O O O O O O O O O O O O O O Hf O Hf O Hf O O Hf O O O O O Hf Hf O Hf O O O O O Hf O Hf Hf Hf O Hf O Hf O Hf O O O O O O Hf Hf Hf O Hf O O O Hf Hf Hf O O O O Hf Hf O O Po O Po O Po O O O Po O La La O O O O Po O Po O O O", "tags": "11100110101111110100100100100100010101110111101110000011010011101010010111211112112221122211221212112121222222211222121212121112221211212112111211111111111111111111111", "positions_angstrom": [[1.128, 5.132, 11.323], [10.219, 8.569, 13.929], [6.398, 0.552, 12.06], [1.158, 9.436, 7.45], [10.282, 9.322, 8.257], [9.064, 8.029, 12.93], [5.759, 2.483, 13.965], [3.871, 9.848, 6.765], [4.366, 4.297, 11.144], [7.702, 5.45, 6.716], [3.929, 0.126, 9.687], [4.829, 9.416, 10.404], [0.958, 7.057, 9.639], [3.006, 1.331, 17.352], [8.116, 9.306, 12.581], [4.32, 5.556, 12.205], [6.388, 6.367, 6.517], [0.178, 2.679, 11.615], [8.786, 3.986, 9.109], [4.925, 8.612, 6.595], [10.243, 4.65, 9.198], [4.45, 1.598, 9.086], [5.206, 7.167, 7.278], [8.829, 0.888, 11.065], [5.641, 7.363, 8.843], [8.546, 9.056, 5.677], [6.542, 7.988, 17.388], [4.771, 2.083, 7.573], [7.656, 3.997, 5.982], [1.0, 5.466, 9.729], [1.164, 9.407, 5.839], [3.706, 4.853, 8.173], [9.131, 0.048, 6.08], [4.588, 4.704, 9.57], [3.899, 6.18, 7.237], [8.349, 3.455, 10.529], [9.299, 10.493, 7.709], [0.107, 10.043, 14.555], [7.303, 9.406, 10.042], [0.42, 9.659, 16.093], [9.624, 7.906, 7.796], [9.072, 2.409, 11.551], [1.678, 8.47, 11.772], [6.614, 3.354, 12.885], [3.821, 8.205, 13.393], [0.422, 7.996, 5.431], [2.918, 0.42, 10.898], [9.743, 7.522, 11.558], [6.028, 8.344, 10.083], [3.931, 3.467, 7.341], [6.352, 2.299, 7.441], [4.395, 0.877, 6.53], [0.125, 0.099, 5.373], [2.744, 9.601, 5.58], [9.696, 1.308, 19.344], [1.439, 3.683, 11.966], [9.46, 7.758, 6.161], [1.789, 2.019, 16.147], [7.792, 2.586, 6.787], [8.871, 6.288, 5.94], [6.399, 7.29, 11.24], [8.126, 2.712, 12.848], [6.977, 8.363, 18.915], [8.246, 1.367, 5.798], [7.668, 10.295, 11.368], [8.867, 2.793, 7.998], [4.112, 0.432, 13.883], [2.251, 5.004, 8.872], [7.91, 5.144, 8.322], [0.506, 8.139, 10.744], [3.472, 9.816, 8.353], [0.019, 9.407, 9.847], [0.495, 7.896, 17.022], [6.068, 10.608, 20.632], [1.786, 10.123, 24.632], [3.045, 10.342, 16.751], [7.644, 7.29, 16.486], [6.205, 4.196, 17.034], [8.576, 6.66, 20.987], [7.028, 6.625, 24.635], [3.173, 10.28, 20.999], [2.618, 7.569, 15.946], [2.1, 8.372, 22.815], [9.844, 10.128, 24.582], [9.84, 6.632, 24.59], [8.546, 10.026, 21.014], [3.471, 3.079, 21.011], [5.881, 1.375, 24.204], [4.631, 4.882, 22.622], [8.473, 6.628, 23.113], [9.362, 4.968, 18.503], [5.806, 8.334, 20.513], [4.63, 1.375, 22.617], [7.356, 4.877, 22.819], [4.524, 5.175, 16.849], [7.355, 1.376, 22.819], [3.213, 6.506, 20.998], [4.586, 6.635, 24.58], [2.02, 8.049, 18.315], [4.206, 8.576, 19.38], [5.885, 4.876, 24.207], [4.464, 1.301, 20.51], [7.355, 8.377, 22.822], [4.424, 4.924, 20.44], [2.104, 1.375, 22.815], [9.883, 1.376, 22.629], [9.842, 3.126, 24.584], [7.029, 10.127, 24.635], [2.101, 4.879, 22.809], [3.218, 10.124, 23.099], [4.588, 10.128, 24.572], [7.85, 1.315, 20.353], [2.838, 9.872, 12.591], [0.638, 1.374, 24.21], [9.882, 4.879, 22.63], [5.88, 8.376, 24.208], [9.666, 8.343, 18.332], [0.639, 4.875, 24.211], [4.324, 1.1, 18.475], [0.636, 8.374, 24.213], [7.439, 1.257, 18.422], [1.785, 6.621, 24.633], [0.147, 6.061, 16.357], [1.785, 3.128, 24.626], [3.602, 4.814, 18.555], [5.782, 2.907, 19.752], [5.887, 2.314, 17.777], [3.221, 6.626, 23.102], [8.471, 10.127, 23.111], [4.588, 3.127, 24.571], [2.22, 8.206, 20.324], [7.029, 3.126, 24.631], [9.485, 2.958, 16.566], [6.808, 4.813, 13.554], [8.473, 3.126, 23.11], [9.579, 8.325, 20.298], [3.22, 3.128, 23.097], [2.782, 4.579, 15.775], [8.494, 3.206, 20.976], [9.883, 8.373, 22.629], [0.687, 3.662, 20.072], [3.791, 8.652, 17.34], [9.613, 4.888, 20.444], [4.63, 8.375, 22.619], [7.008, 1.5, 16.031], [2.937, 2.794, 14.716], [5.198, 6.942, 17.461], [2.822, 6.602, 14.173], [9.34, 0.567, 14.639], [6.098, 0.49, 14.151], [5.784, 6.362, 20.476], [2.988, 3.391, 11.441], [0.607, 6.957, 20.374], [0.882, 1.382, 20.38], [8.181, 6.903, 13.638], [0.962, 4.026, 17.759], [8.475, 5.214, 16.229], [4.132, 2.42, 16.568], [1.878, 1.714, 18.52], [0.73, 9.642, 20.381], [4.633, 6.038, 14.887], [6.062, 6.68, 13.172], [5.701, 9.223, 16.714], [8.93, 1.059, 16.708], [5.713, 3.458, 11.544], [1.452, 3.783, 13.579], [1.362, 10.609, 13.69]]}, "run_times": ["melt and quench of 2 cells with the learned potential PET-MAD, 64 runs (167 atoms): 2,121 to 5,614 s each on 4 vCPUs (AMD EPYC, Intel Xeon).", "r²SCAN relaxation, 128 runs (167 atoms): 525 to 2,650 s each on 16 vCPUs (AMD EPYC, Intel Xeon).", "HSE06 single point, 4 runs (167 atoms): 605 to 1,013 s each on 16 vCPUs (AMD EPYC)."]}